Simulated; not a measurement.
{"formula": "Mn3Bi2Se2", "space_group": "C2/m", "property": "electric field gradients and quadrupole couplings", "method": {"name": "r²SCAN", "program": "dft", "known_error": "In our tests on 74 crystals, none a known magnet or with a U, 83 quadrupole couplings lay typically 10% from the measured ones, but small ones can be far off, and in four salts with nearly degenerate d orbitals Fe's Mössbauer splittings were mostly 1.6 to 3 times too large."}, "notes": ["The gradients are for atoms at rest. Vzz is the tensor's principal value of largest size. A coupling is the size of eQVzz/h, for the isotope's tabulated quadrupole moment Q (Stone, IAEA, INDC(NDS)-0833, 2021, and for Bi arXiv:2503.19488). A site's number counts its element's sites in the structure's order. The gradients are calculated with harder PAW data than usual, which can change the gradients at elements other than Bi by about a tenth.", "Spin–orbit coupling is left out, which can move the gradients at and beside Bi. In our tests it moved some heavy elements' by next to nothing, and Bi's in Bi₂Se₃ by over half.", "The gradients are those of the magnetic state, whose order, uneven filling of the orbitals or slight distortion can give a site a gradient or an asymmetry that the structure's symmetry forbids. Where it makes a site's atoms differ, the largest is given. An NQR line leaves out the hyperfine field of that order, which would split it.", "The remaining notes are on the crystal's structure and ground state.", "r²SCAN can give a metal moments that are too large, or that the real one lacks, and can choose the wrong order.", "r²SCAN's large moments on Mn made several metals' volumes over 5% too large in our tests."], "caution": "Some of these results are doubtful; see the notes after them.", "structure": {"cell": {"a": 12.278, "b": 8.536, "c": 8.664, "beta": 133.63}, "sites": [["Mn", "4e", 0.25, 0.25, 0], ["Mn", "4g", 0, 0.2294, 0], ["Mn", "4i", 0.4848, 0, 0.7151], ["Bi", "4i", 0.2511, 0, 0.2449], ["Bi", "4i", 0.2841, 0, 0.7958], ["Se", "8j", 0.023, 0.2127, 0.3054]], "relaxed_in": "r²SCAN", "starting_structure": "a guess, made by putting other elements into another crystal's structure, and relaxing or resizing it with learned potentials"}, "values": {"sites": {"Mn1": {"Vzz_1e21_V_per_m2": -5.1, "asymmetry": 0.3, "isotope": "55Mn", "quadrupole_coupling_size_MHz": 40.7, "highest_NQR_line_MHz": 12.0}, "Mn2": {"Vzz_1e21_V_per_m2": -5.08, "asymmetry": 0.21, "isotope": "55Mn", "quadrupole_coupling_size_MHz": 40.5, "highest_NQR_line_MHz": 12.0}, "Mn3": {"Vzz_1e21_V_per_m2": -5.85, "asymmetry": 0.25, "isotope": "55Mn", "quadrupole_coupling_size_MHz": 46.7, "highest_NQR_line_MHz": 13.8}, "Bi1": {"Vzz_1e21_V_per_m2": -18.4, "asymmetry": 0.33, "Vzz_axis": "at 24° to its shortest bond (to Mn)", "isotope": "209Bi", "quadrupole_coupling_size_MHz": 188, "highest_NQR_line_MHz": 31.1}, "Bi2": {"Vzz_1e21_V_per_m2": 16.3, "asymmetry": 0.3, "Vzz_axis": "at 84° to its shortest bond (to Mn)", "isotope": "209Bi", "quadrupole_coupling_size_MHz": 166, "highest_NQR_line_MHz": 27.5}, "Se": {"Vzz_1e21_V_per_m2": 2.92, "asymmetry": 0.27}}}, "ground_state": {"method": "r²SCAN", "program": "dft", "energy_above_hull_meV_per_atom": 176, "magnetic_order": "ferromagnetic"}, "notes_on_the_results": {"notes": ["By Löwdin's projections, Bi1's p orbital along the axis of Vzz holds 1.28 electrons, and the two across it 1.19 each on average; Bi2's p orbital along the axis of Vzz holds 1.13 electrons, and the two across it 1.23 each on average. These counts move charge from anions to cations, so they compare only between sites with like neighbours, and to about 0.03 electron. In our tests an imbalance of under 0.2 electron followed the gradient poorly.", "At Mn1, Mn2, Mn3 and Se, a coarser mesh of k-points may change the gradient by up to a quarter, or by 0.04 × 10²¹ V/m² where it is small.", "The remaining notes are on the crystal's structure and ground state.", "Spin–orbit coupling takes the ground state's density of states at the Fermi level from 0.30 to 0.36 per eV per atom."]}, "run_times": {"this_property": ["r²SCAN single point with electric field gradients, 2 runs (14 atoms, spin-polarised, 800 eV cutoff): 4.4 min (256 k-points) and 15 min (576 k-points) on 16 vCPUs (Intel Xeon).", "r²SCAN single point (14 atoms, 256 k-points, spin-polarised): 93 s on 16 vCPUs (Intel Xeon).", "Together these used 5.6 vCPU-hours."]}}